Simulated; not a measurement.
{"film": "amorphous InGaZnO₄ of low density (4.75 g/cm³)", "defect": "one added H", "method": "Plane-wave PAW DFT in VASP 6.6.1, with the potentials In_d, Ga_d_GW, Zn, O and H, at 450 eV, in a periodic amorphous cell of about 72 metal atoms, made self-consistent at the one k-point (¼, ¼, ¼). Each run begins with a rough one in PBEsol, which in a charged cell gives a BRMIX warning, as it starts from neutral atoms. Every run is a single point at a structure that r²SCAN relaxed in our DFT code, in a cell that a learned potential had quenched. A defect's structure is a minimum from a search about one site. It needn't be the lowest there, nor its charge the stable one. The cell has one defect for about 100 O, and a uniform background cancels any charge. Its O are matched to the perfect film's by the least movement, which also names any vacant site, and a distance from the defect is from the nearest of that site and its H. r²SCAN and LAK are meta-GGAs, and HSE06 is a screened hybrid. A shift is a core electron's binding energy, as XPS sees it, less its element's mean in the perfect cell. An initial-state shift has no hole, and is that of the depth of r²SCAN's 1s level, for the metals too. A shift with the hole comes from the cost in total energy of taking an electron from one atom's O 1s, In 3d, Ga 2p or Zn 2p shell and out of the cell, while the valence electrons relax, without spin, and the atoms and the other core electrons are held. That cost less the 1s level's depth is set against its mean over eight O, or two atoms of that metal, drawn at random from the perfect cell, and the difference is added to the initial-state shift. A defect's cell is aligned with the perfect one on the levels of the half of the atoms that lie furthest from the defect. The atoms described are any hydroxyl's O, the nearest metal to any H on metal and, where electrons are trapped, the nearby metal or pair of metals whose spheres gain most s electrons in r²SCAN. Beside an H, those must also match the metals that hold the electrons in our DFT code. If that leaves no O or no metal, the most changed one is added, which is that within 4 Å whose 1s level the defect moves most, up or down. In, Ga and Zn count as bonded to O within 2.65, 2.35 and 2.5 Å, and to H within 2.45, 2.2 and 2.25, and H to O within 1.3.", "film's_making": "The film is modelled by 8 cubic, periodic and stoichiometric cells of 168 atoms, with no surface and no hydrogen of their own. A learned potential cooled each from a melt, at 10 K/ps from 1,900 to 700 K, in a swollen box that it then released, which left it less dense, with wider voids. r²SCAN relaxed the cells to zero pressure, though a cube keeps a shear stress of about 1 GPa, and aged them: it put a vacancy (neutral, and +2) or a proton at each O, or a hydride beside each metal atom, relaxed, undid that and relaxed again, and kept any form that was over 0.04 eV lower with no O–O or metal–metal bond. A wider search can still find lower ones. A sputtered or ALD film isn't made so, and its structure may differ.", "known_errors": "An initial-state shift can have the wrong sign beside a defect: in our first 450 or so defects, r²SCAN's hole added 0.4 to 1.0 eV at a hydroxyl, and took 0.3 to 1.0 eV from a metal with trapped electrons, 0.2 ± 0.1 from a hydride's metal and 0.1 ± 0.2 from an O beside a vacancy. Beside a charged defect that was alone, with no free carriers, the shifts would be roughly 0.2 eV higher for each positive charge and lower for each negative one, which can be 100% of them, and that isn't added. The few drawn atoms leave the zero of the shifts with a hole unsure by about 0.04 eV, or 8% of a shift of 0.5 eV. In five defects' cells, a cutoff of 600 eV or four k-points moved r²SCAN's shifts by at most 0.01 eV, or 2% of their mean size. Between gases, such shifts were within about 5% of those of PySCF with all electrons, though each metal had only two or three gases. No larger cell was tried, and no second code has repeated a film.", "lab_check": "Against hydroxyls' measured O 1s shifts in eight crystalline hydroxides and oxyhydroxides, r²SCAN's were 14% (0.16 eV) off on average, mostly too small, which passes our bar of 25%. LAK's and HSE06's were 12% off. In amorphous InGaZnO₄, ZnGa₂O₄ and ZnAl₂O₄, seven separations of O 1s from a metal's line, less the same in that metal's own oxide, were 92% (0.23 eV) off in r²SCAN, which misses that bar, though the sources themselves scatter by 0.1 to 0.3 eV. The shifts of metal–metal bonds in GaSe and InSe had the right sign and were 33% too small, but are too few for a test. No shift at a vacancy or a hydride was checked.", "series": "XPS shifts: added H atoms in amorphous InGaZnO₄ of low density (4.75 g/cm³)", "cell": {"name": "cell 8, site 152", "atoms_with_no_defect": "In24 Ga24 Zn24 O96", "side_Å": 13.98, "film's_density_g/cm³": 4.75}, "charge": "+1", "hydrogen_is": "a hydroxyl", "atoms_within_4_Å_of_the_defect_or_described_below,_by_their_numbers_in_this_cell,_xyz_in_Å": "H 168: 0.00 0.00 0.00; O 82: 0.35 0.68 -0.60; O 97: -2.23 -0.61 0.14; Zn 52: -0.39 0.34 -2.33; Ga 25: 0.28 2.43 0.26; Zn 68: -2.42 1.24 -0.35; O 163: -0.07 -2.70 -1.06; O 149: 0.66 2.05 1.98; O 139: -0.67 -0.97 2.74; Zn 70: 0.40 0.56 3.20; O 134: -1.46 2.94 -0.13; Zn 65: -2.37 -1.19 1.95; O 86: -2.14 1.22 -2.36; Ga 44: 1.67 -2.97 -0.69; O 165: 1.94 -2.90 1.18; In 4: 0.41 -2.73 2.71; O 131: 1.47 3.58 -0.54; In 10: -3.35 -1.89 -1.03", "about_this_form": ["The film doesn't go back once this defect is undone, so its changes include a lasting rearrangement."], "atoms": [{"line": "O 1s of atom 82", "is": "a hydroxyl's O", "neighbours_(and_how_many_O_each_metal_has)": "Zn at 1.91 Å (3 O), Ga at 1.95 Å (4 O); H at 0.972 Å", "from_the_defect_Å": 0.97, "in_the_perfect_film": "Zn at 1.84 Å (3 O), Ga at 1.86 Å (4 O), Zn at 2.00 Å (4 O)", "moved_from_there_Å": 0.04, "initial-state_shift_in_r²SCAN_eV": 1.19, "of_which_the_change_from_the_perfect_film_eV": 1.3, "shift_with_the_hole_eV": {"r²SCAN": 2.15, "LAK": 2.24, "HSE06": 2.2}}, {"line": "Zn 2p of atom 65", "is": "the most changed metal within 4 Å", "neighbours": "O at 1.89, 1.91 and 1.93 Å; nearest metal In at 3.22 Å", "from_the_defect_Å": 3.29, "in_the_perfect_film": "O at 1.89, 1.89, 2.00 and 2.10 Å; nearest metal Zn at 3.02 Å", "moved_from_there_Å": 2.51, "initial-state_shift_in_r²SCAN_eV": 0.24, "of_which_the_change_from_the_perfect_film_eV": 0.97, "shift_with_the_hole_eV": {"r²SCAN": 0.32, "LAK": 0.3, "HSE06": 0.33}}], "other_atoms_within_4_Å": {"columns": "the atom (and its neighbours), its distance from the defect in Å, its initial-state shift in r²SCAN, and the change in that from the perfect film, in eV", "rows": ["O 97 (InZn2) 2.32 -0.32 0.62", "Zn 52 (3 O) 2.38 0.76 0.23", "Ga 25 (4 O) 2.46 -0.02 0.44", "Zn 68 (4 O) 2.74 -0.53 0.24", "O 163 (Ga2, was Ga2Zn) 2.90 -0.28 -0.70", "O 149 (GaZn2) 2.92 -0.51 0.17", "O 139 (InZn2) 2.98 -0.17 0.43", "Zn 70 (4 O) 3.27 -0.66 0.22", "O 134 (Ga2Zn) 3.28 0.11 0.20", "O 86 (InGaZn2) 3.41 0.07 0.20", "Ga 44 (4 O) 3.48 0.17 -0.20", "O 165 (InGa2) 3.68 0.25 0.10", "In 4 (5 O) 3.87 0.02 0.09", "O 131 (InGaZn) 3.91 0.22 0.20", "In 10 (4 O) 3.98 -0.03 0.35"]}, "initial-state_shifts_in_r²SCAN_of_the_cell's_95_O_other_than_a_hydroxyl's": {"mean_change_from_the_perfect_film_of_the_8_within_4_Å_eV": 0.15, "greatest_eV": {"here": 0.69, "at_the_same_sites_in_the_perfect_film": 0.72}, "number_over_+0.8_eV": {"here": 0, "at_the_same_sites_in_the_perfect_film": 0}}, "rough_addition_to_the_shifts_beside_the_defect_if_it_were_alone,_with_no_background_or_free_carriers,_as_a_point_charge_in_the_film's_calculated_static_permittivity_eV": 0.3, "mean_seconds_for_one_hole_on_16_vCPUs,_with_the_last_two_starting_from_r²SCAN's_orbitals": {"the start in PBEsol": 268, "r²SCAN": 434, "LAK": 573, "HSE06": 2401}, "run_times": ["r²SCAN ground state, with core levels and field gradients, in VASP, 2 runs (168 to 169 atoms): 868 to 2,133 s each on 16 vCPUs (AMD EPYC).", "single points with a core hole in r²SCAN, then LAK, then HSE06, in VASP, 2 runs (169 atoms): 3,614 to 3,742 s each on 16 vCPUs (AMD EPYC, Intel Xeon).", "LAK ground state, with core levels and field gradients, in VASP (169 atoms): 2,086 s on 16 vCPUs (Intel Xeon).", "HSE06 ground state, with core levels and field gradients, in VASP (169 atoms): 4,421 s on 16 vCPUs (Intel Xeon)."]}